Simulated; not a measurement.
{"formula": "BaY2PdO5", "space_group": "P4/mbm", "property": "thermal expansion", "method": {"name": "the quasi-harmonic approximation to first order (Grüneisen's relation), by finite displacements in r²SCAN", "program": "The DFT code for the forces and stresses, with our own scripts for the phonons and their sums", "known_error": "In our test of r²SCAN on 31 insulators without moments, mostly simple and all bonded in three dimensions, the mean coefficient near 300 K was typically 9% from the measured one, and nine in ten were within 20%, while the seven whose axes were compared, all uniaxial, were typically 1 × 10⁻⁶/K off along an axis and 4 at worst, which a crystal that expands more may exceed."}, "notes": ["The phonons are frozen waves at 2 special wavevectors, in supercells of up to 36 atoms, with the crystal pulled and pushed by up to 0.8%.", "The modes and the stiffness are kept as at 0 K, so above 300 K a real crystal's coefficient usually rises further than these do.", "The full quasi-harmonic approximation, which lets the crystal soften as it swells, tends to overshoot in insulators. Here the full approximation takes each frequency as a straight line in the strain. In our test on seven cubic crystals, a fifth to a third of its rise over the first-order value came from that simplification.", "The listed modes are at the volume of 0 K, and their Grüneisen parameters are for pressure from all sides. A single mode's is less sure than a group's, above all at a low frequency.", "Left out are defects, melting and other changes of phase, and any anharmonicity beyond the modes' shift with strain.", "A mean coefficient is over the directions, and at one temperature unless a range is named. The bulk moduli are Reuss's bound. Those at 0 and 300 K are the static lattice's at those temperatures' volumes, so they have only the softening that comes from swelling. The modes are grouped by frequency, and their Grüneisen parameters are weighted by heat capacity. Those, the thermal pressures and any compliances are at the volume of 0 K with zero-point motion, and the mean coefficient is the thermal pressure over three times the modulus there.", "The remaining notes are on the crystal's structure and ground state.", "In our tests on compounds of Rh, Ir, Pd, Pt or Au with oxygen or a halogen, the gap in r²SCAN was typically 30 to 50% narrower than HSE06's, which may itself be too wide."], "caution": "Some of these results are doubtful; see the notes after them.", "structure": {"cell": {"a": 6.525, "c": 5.86}, "sites": [["Ba", "2a", 0, 0, 0], ["Y", "4h", 0.1736, 0.6736, 0.5], ["Pd", "2d", 0, 0.5, 0], ["O", "2b", 0, 0, 0.5], ["O", "8k", 0.3593, 0.8593, 0.2587]], "relaxed_in": "r²SCAN", "starting_structure": "a measured one from the Crystallography Open Database"}, "values": {"mean_linear_expansion_at_300_K_1e-6_per_K": 11.9, "expansion_by_axis_at_300_K_1e-6_per_K": {"a": 14.7, "b": 14.7, "c": 6.5}, "thermal_pressure_by_axis_at_300_K_MPa_per_K": {"a": 5.4, "b": 5.4, "c": 4.3}, "compliances_at_0_K_per_TPa": {"S11 + S12": 3.54, "S13": -1.01, "S33": 4.01}, "mean_linear_expansion_by_temperature_1e-6_per_K": {"100 K": 7.1, "200 K": 10.6, "300 K": 11.9, "400 K": 12.6, "500 K": 12.9, "700 K": 13.3, "1000 K": 13.5, "1300 K": null}, "mean_linear_expansion_from_300_to_1000_K_1e-6_per_K": 13.1, "fully_quasi_harmonic_expansion_at_300_K_1e-6_per_K": 12.9, "mean_gruneisen_parameter_at_300_K": 2.06, "mean_frequency_by_third_of_the_modes_cm-1": {"lowest": 118, "middle": 234, "highest": 501}, "gruneisen_parameter_by_third_of_the_modes": {"lowest": 2.7, "middle": 1.9, "highest": 1.3}, "part_of_mean_expansion_by_third_of_the_modes_1e-6_per_K": {"lowest": 6.0, "middle": 4.0, "highest": 1.9}, "thermal_pressure_at_300_K_MPa_per_K": 5.1, "zero_point_swelling_percent_of_volume": 0.7, "volume_at_300_K_Å3_per_atom": 14.06, "density_at_300_K_g_per_cm3": 6.58, "static_bulk_modulus_GPa": 146, "bulk_modulus_at_0_K_GPa": 142, "bulk_modulus_at_300_K_GPa": 139, "heat_capacity_at_constant_pressure_at_300_K_J_per_K_mol_atoms": 21.3, "specific_heat_at_300_K_J_per_g_K": 0.382, "calculated_wavevectors": [{"at": "X", "percent_of_zone": 50.0, "modes_as_cm-1_and_gruneisen_parameter": [[68, 2.7], [68, 2.7], [72, 1.7], [72, 1.7], [103, 2.5], [103, 2.5], [105, 3.3], [105, 3.3], [117, 2.6], [117, 2.6], [122, 5.9], [122, 5.9], [135, 2.1], [135, 2.1], [149, 2.7], [149, 2.7], [152, 2.6], [152, 2.6], [159, 3.6], [159, 3.6], [177, 2.32], [177, 2.32], [191, 1.55], [191, 1.55], [215, 1.9], [215, 1.9], [221, 1.98], [221, 1.98], [251, 1.54], [251, 1.54], [268, 1.82], [268, 1.82], [301, 1.32], [301, 1.32], [339, 1.43], [339, 1.43], [343, 0.96], [343, 0.96], [365, 1.2], [365, 1.2], [368, 0.82], [368, 0.82], [414, 1.18], [414, 1.18], [436, 1.31], [436, 1.31], [585, 1.73], [585, 1.73], [607, 1.61], [607, 1.61], [675, 1.31], [675, 1.31], [703, 1.23], [703, 1.23]]}, {"at": "R", "percent_of_zone": 50.0, "modes_as_cm-1_and_gruneisen_parameter": [[80, 3.6], [80, 3.6], [83, 2.4], [83, 2.4], [91, 2.2], [91, 2.2], [112, 2.9], [112, 2.9], [126, 2.2], [126, 2.2], [143, 1.0], [143, 1.0], [148, 2.0], [148, 2.0], [157, 2.3], [157, 2.3], [167, 2.7], [167, 2.7], [173, 3.17], [173, 3.17], [191, 2.81], [191, 2.81], [199, 1.68], [199, 1.68], [214, 2.61], [214, 2.61], [223, 2.04], [223, 2.04], [255, 1.98], [255, 1.98], [267, 1.34], [267, 1.34], [286, 1.34], [286, 1.34], [291, 1.33], [291, 1.33], [324, 1.05], [324, 1.05], [378, 1.42], [378, 1.42], [392, 0.93], [392, 0.93], [394, 1.6], [394, 1.6], [426, 0.97], [426, 0.97], [584, 1.71], [584, 1.71], [651, 1.4], [651, 1.4], [673, 1.29], [673, 1.29], [677, 1.32], [677, 1.32]]}]}, "measured": ["Measured: volume 13.78 Å³/atom (diffraction)."], "ground_state": {"method": "r²SCAN", "program": "dft", "energy_above_hull_meV_per_atom": 5, "magnetic_order": "none"}, "notes_on_the_results": {"notes": ["As a check, a set that samples the zone more coarsely (one special wavevector, in a supercell of 36 atoms) gives a mean coefficient of 12.4 × 10⁻⁶/K and a mean Grüneisen parameter of 2.14, both at 300 K. Along an axis the two sets' coefficients differ by up to 0.8 × 10⁻⁶/K. Both sets were chosen by the learned potentials PET-OMAD and PET-MAD, which give 13.1 and 12.6 × 10⁻⁶/K for the mean coefficient at 300 K, on structures that the potentials relaxed and DFT didn't.", "By 1300 K its length along an axis has changed by over 1.7%, beyond which this first-order theory isn't trusted. At face value, and if the crystal stays solid, its mean coefficient is 13.6 × 10⁻⁶/K at 1300 K, which isn't counted as a result.", "In the coarser set of wavevectors, the Grüneisen parameters of the groups of modes differ by up to 0.22, and their mean frequencies by up to 4%.", "No mode at these wavevectors has a negative Grüneisen parameter.", "In DFT the crystal has no imaginary mode at the wavevectors that were calculated for these numbers, near the volume that zero-point motion gives it. It is stable throughout the zone in the learned potentials PET-OMAD and PET-MAD, on structures that the potentials relaxed and DFT didn't. But in the learned potential PET-OMat, which relaxes the structure in place of DFT, the crystal has an imaginary mode of 22i cm⁻¹ at rest or under a slight strain. None of the distortions that DFT tried, which a separate search in learned potentials chose and which were frozen in with nothing relaxed, lowers its energy by as much as 0.3 meV per atom. If it has a very soft mode after all, so few wavevectors miss what that adds.", "A separate calculation of its harmonic spectrum, by frozen waves, found no imaginary mode at its own wavevectors."]}, "run_times": {"this_property": ["The learned potential PET-OMAD, relaxation, and quasi-harmonic phonons in supercells (18-atom unit cell): 2.4 min on 4 vCPUs (AMD EPYC).", "The learned potential PET-MAD, relaxation, and quasi-harmonic phonons in supercells (18-atom unit cell): 4.0 min on 4 vCPUs (AMD EPYC).", "The learned potential PET-OMat, relaxation, and quasi-harmonic phonons in supercells (18-atom unit cell): 2.4 min on 4 vCPUs (AMD EPYC).", "The learned potential PET-MAD, search for soft phonons and shears in small supercells, with nothing relaxed (18-atom unit cell, 6 irreducible q-points): 70 s on 4 vCPUs (AMD EPYC).", "The learned potential PET-OMat, search for soft phonons and shears in small supercells, with nothing relaxed (18-atom unit cell, 6 irreducible q-points): 51 s on 4 vCPUs (AMD EPYC).", "r²SCAN single point, 19 runs (18 atoms): from 11 s (96 k-points) to 26 s (144 k-points) on 4 vCPUs (AMD EPYC), summing to 5.0 min.", "r²SCAN single point, 62 runs: from 11 s (18 atoms, 144 k-points) to 57 s (36 atoms, 32 k-points) on 16 vCPUs, summing to 23 min.", "Together these used 7.3 vCPU-hours."]}}